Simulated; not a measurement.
{"formula": "Mg2Pd3In2", "space_group": "R-3m", "property": "electric field gradients and quadrupole couplings", "method": {"name": "r²SCAN", "program": "dft", "known_error": "In our tests on 74 crystals, 83 quadrupole couplings of various elements lay typically 10% from the measured ones, and within 25% four times in five, though small ones can be far off."}, "notes": ["The gradients are for atoms at rest. Vzz is the tensor's principal value of largest size. A coupling is the size of eQVzz/h, for the isotope's tabulated quadrupole moment Q (Stone, IAEA, INDC(NDS)-0833, 2021). A site's number counts its element's sites in the structure's order.", "Spin–orbit coupling is left out, which can move the gradients at and beside In. In our tests it moved some heavy elements' by next to nothing, and Bi's in Bi₂Se₃ by over half."], "caution": "Some of these results are doubtful; see the notes after them.", "structure": {"cell": {"a": 4.556, "c": 21.613}, "sites": [["Mg", "6c", 0, 0, 0.1295], ["Pd", "3a", 0, 0, 0], ["Pd", "6c", 0, 0, 0.2559], ["In", "6c", 0, 0, 0.3858]], "relaxed_in": "r²SCAN", "starting_structure": "a calculated one from the Alexandria database"}, "values": {"sites": {"Mg": {"Vzz_1e21_V_per_m2": -1.3, "asymmetry": 0.0, "isotope": "25Mg", "quadrupole_coupling_size_MHz": 6.26, "highest_NQR_line_MHz": 1.88}, "Pd1": {"Vzz_1e21_V_per_m2": null}, "Pd2": {"Vzz_1e21_V_per_m2": null}, "In": {"Vzz_1e21_V_per_m2": 12.1, "asymmetry": 0.0, "Vzz_axis": "along c (towards a neighbouring Pd)", "isotope": "115In", "quadrupole_coupling_size_MHz": 225, "highest_NQR_line_MHz": 37.5}}}, "ground_state": {"method": "r²SCAN", "program": "dft", "energy_above_hull_meV_per_atom": 49, "magnetic_order": "none"}, "notes_on_the_results": {"notes": ["In 10²¹ V/m², Vzz comes out as +1.87 (asymmetry 0.00) at Pd1 and −0.06 (asymmetry 0.00) at Pd2. That isn't given as a value, since it's what is left of large parts that cancel, on which our codes have disagreed.", "By Löwdin's projections, In's p orbital along the axis of Vzz holds 0.75 electrons, and the two across it 0.86 each on average. These counts move charge from anions to cations, so they compare only between sites with like neighbours, and to about 0.03 electron. So small an imbalance says little about the gradient.", "At Mg, a coarser mesh of k-points may change the gradient by up to a quarter, or by 0.04 × 10²¹ V/m² where it is small."]}, "run_times": {"this_property": ["r²SCAN single point with electric field gradients (7 atoms, 2,916 k-points): 11 s on 16 vCPUs (AMD EPYC).", "r²SCAN single point with electric field gradients (7 atoms, 1,372 k-points): 21 s on 4 vCPUs (Intel Xeon).", "r²SCAN single point (7 atoms, 864 k-points): 31 s on 4 vCPUs (AMD EPYC).", "Together these used 6.4 vCPU-minutes."]}}